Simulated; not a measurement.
{"formula": "MgHg2CdTe4", "space_group": "I-42m", "property": "point defect", "of": {"defect": "Hg on Cd's site"}, "method": {"name": "r²SCAN+rVV10 supercell at one k-point, searched from several starting structures in PBEsol, corrected for its size, and set against HSE06's band edges", "program": "VASP 6.6.1, with our DFT code for the band edges and the permittivity, and pydefect 0.10.1 for the correction", "known_error": "This sort of defect wasn't checked systematically, but donors' levels deeper than 0.1 eV were 0.4 eV from measured ones on average, and anion vacancies' 0.6 eV; formation energies were 0.5 eV off for Schottky and Frenkel pairs, nearly all in halides, and a like calculation of neutral oxygen vacancies was 0.8 eV off."}, "notes": ["Charges from +2 to −2 were calculated, in a supercell of 48 atoms whose images lie 12.2 Å apart. There, at one mean-value k-point, away from Γ, VASP relaxed 14 defect structures with PBEsol, and then, with r²SCAN+rVV10, the best at each charge that the defect held. A relaxation stops, often at its first step in the second functional, once it is predicted to gain under 4 meV more in the first or 8 meV in the second, and that gain is counted. One that runs out of steps may have up to 50 meV left. The size correction (after Kumagai and Oba) uses a static permittivity of 13.0 to 15.5 by axis.", "An electron that might trap itself beside it wasn't sought. Only the nearest neighbours are listed, so longer bonds may be left out.", "The remaining notes are on the crystal's structure and ground state.", "The ground state's two gaps alone don't show whether spin–orbit coupling has inverted the bands.", "Without spin–orbit coupling, a narrow gap in r²SCAN+rVV10 of a compound of Sb, Te, Hg or Tl can be too wide as well as too narrow.", "With spin–orbit coupling a gap in r²SCAN+rVV10 is usually too narrow, unless the bands are inverted, so it needn't be nearer the real one than the gap without."], "structure": {"cell": {"a": 6.513, "c": 12.954}, "sites": [["Mg", "2a", 0, 0, 0], ["Hg", "4d", 0, 0.5, 0.25], ["Cd", "2b", 0, 0, 0.5], ["Te", "8i", 0.2475, 0.2475, 0.1231]], "relaxed_in": "r²SCAN+rVV10", "starting_structure": "a calculated one from the Alexandria database"}, "values": {"host_band_gap_eV": 1.11, "stable_charges": [0], "transition_levels": [], "formation_energy_with_fermi_level_at_valence_band_top_eV": {"+2": 0.44, "0": 0.01}, "formation_energy_with_fermi_level_in_mid_gap_eV": 0.01, "growth_for_these_energies": {"favours_the_defect": "most", "chemical_potentials_from_elements_at_0_K_eV": {"Hg": 0.0, "Cd": -0.71}, "in_equilibrium_with": ["the phases into which the crystal would decompose, in its place", "solid CdTe from the Materials Project", "solid HgTe from the Materials Project"]}}, "ground_state": {"method": "r²SCAN+rVV10", "program": "our DFT code", "energy_above_hull_meV_per_atom": 11, "magnetic_order": "none"}, "notes_on_the_results": {"notes": ["Aligned by the mean electrostatic potential, HSE06's valence-band top lies 0.22 eV below r²SCAN+rVV10's, and its conduction-band bottom 0.18 eV above r²SCAN+rVV10's, whose gap is 0.71 eV with the supercell's settings. These values leave out spin–orbit coupling, which narrows the ground state's gap by 0.24 eV. Unless it is said below, a deep level stays put while those edges move, so its depth changes by that edge's shift.", "The defect is neutral at every Fermi level, with no level in the gap. No positive state was found to be stable in the gap (though the crossing (+2/0) lies only 0.21 eV inside the valence band).", "At a charge of 0, it has 4 Te at 2.82 Å, where Cd had 4 Te at 2.82 Å.", "At a charge of +2 it or the atoms near it can rearrange, but the best such structure that was found misses being stable by 0.43 eV where it comes nearest: it has 4 Te at 2.68 to 3.13 Å, where Cd had 4 Te at 2.82 Å, and lies 1.0 Å off the site, and 2 Te atoms have moved 0.8 to 0.9 Å towards the defect's site, and two Te have formed a bond of 2.84 Å.", "These energies put the crystal 11 meV per atom above its competing phases of other formulas, which is within the functional's error, so it is taken as level with them, which narrows the chemical potentials' range or fixes them."]}, "run_times": {"this_property": ["Our DFT code, r²SCAN single point, 2 runs (8 atoms): 9 s (32 k-points) and 15 s (147 k-points) on 4 vCPUs (AMD EPYC).", "Our DFT code, r²SCAN single point with band energies, 3 runs (8 atoms, 75 k-points): from 11 s (bands at 3 k-points) to 27 s (bands at 61 k-points) on 4 vCPUs (AMD EPYC), summing to 50 s.", "Our DFT code, HSE06 single point (8 atoms, 75 k-points): 44 s on 16 vCPUs (AMD EPYC).", "Our DFT code, r²SCAN DFPT Γ-point phonons, permittivity and Born charges with their ground state (8 atoms, 147 k-points, further k-points of its own for the field's response): 89 s on 16 vCPUs (AMD EPYC).", "pydefect, finite-size charge corrections, 12 runs: 2 to 4 s each on 4 vCPUs (Intel Xeon), summing to 33 s.", "Its runs, timed or not, include those on the perfect crystal, and any on an element, but not those behind its hull of competing phases."]}}